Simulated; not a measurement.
{"formula": "HfMn4Ga", "space_group": "F-43m", "property": "altermagnetism and spin splitting", "method": {"name": "r²SCAN", "program": "dft", "known_error": "Its classing of a given order agreed with a second analysis for all 137 antiferromagnets in our tests, so it is as sure as the calculated order and structure."}, "notes": ["The values leave out spin–orbit coupling.", "The remaining notes are on the crystal's structure and ground state.", "r²SCAN can give a metal moments that are too large, or that the real one lacks, and can choose the wrong order."], "caution": "The crystal's structure or ground state is in some doubt; see the notes after the results.", "values": {"is_altermagnet": false, "largest_spin_moment_within_a_sphere_μB": 2.72, "best_other_order_less_best_altermagnet_meV_per_magnetic_atom": -95}, "structure": {"cell": {"a": 7.013}, "sites": [["Hf", "4a", 0, 0, 0], ["Mn", "16e", 0.6234, 0.6234, 0.6234], ["Ga", "4c", 0.25, 0.25, 0.25]], "relaxed_in": "r²SCAN", "starting_structure": "a calculated one from the Alexandria database"}, "ground_state": {"method": "r²SCAN", "program": "dft", "energy_above_hull_meV_per_atom": 126, "magnetic_order": "antiferromagnetic"}, "notes_on_the_results": {"notes": ["In the calculated order, spins are opposed in 2/3 of the Mn–Mn pairs at 2.45 Å and in none at 2.51 Å. The real crystal's pattern can be another.", "It isn't an altermagnet, since a translation takes one spin's atoms to the other's, which makes the two spins' bands the same at every k-point. Of the orders that were searched, the best altermagnet lies 95 meV per Mn higher. That compares the best order of each sort on the structure and k-points of the search's rougher runs, and so leaves out what each gains by relaxing.", "The remaining notes are on the crystal's structure and ground state.", "In its magnetic order, a distortion strains the crystal by up to 0.9% and shifts atoms by up to 0.03 Å, which is averaged out in the structure that is given."]}}